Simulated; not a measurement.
{"formula": "GaS", "space_group": "P-6m2", "property": "piezoelectric response", "method": {"name": "r²SCAN+rVV10, from the Berry phases and stresses of strained cells, the Born charges and the vibrations at Γ, at 0 K, with the response to a field in r²SCAN", "program": "dft", "known_error": "In our tests of r²SCAN on three crystals like wurtzite, d₃₃ was 2 to 20% from the measured one, and a soft crystal's coefficients, or those whose electrons' and atoms' parts largely cancel, can be much further off."}, "notes": ["The coefficients are the independent ones of one domain, in Voigt's notation, with x along a and y in the plane of a and b. e is for a held strain, and d for a free crystal. Both change sign in the inverted crystal.", "The remaining notes are on the crystal's structure and ground state.", "The gap in r²SCAN+rVV10 is typically 20 to 30% too narrow, by our tests."], "caution": "Some of these results are doubtful; see the notes after them.", "values": {"largest_longitudinal_e_C_per_m2": 0.14, "largest_longitudinal_d_pC_per_N": 1.6, "largest_shear_d_pC_per_N": 3.2, "size_of_hydrostatic_d_pC_per_N": 0.0, "largest_longitudinal_g_mV_m_per_N": 18.8, "largest_thickness_coupling_k2_percent": 0.2, "largest_shear_thickness_coupling_k2_percent": 0.5, "largest_clamped_film_e31f_C_per_m2": 0.18, "largest_harvesting_figure_GPa": 0.4, "e_C_per_m2": {"e22": 0.14}, "d_pC_per_N": {"d22": 1.6}, "elastic_constants_GPa": {"C11": 124, "C12": 33.6, "C13": 10.6, "C33": 34.4, "C44": 10.2}}, "structure": {"cell": {"a": 3.58, "c": 15.522}, "sites": [["Ga", "2g", 0, 0, 0.0785], ["Ga", "2h", "1/3", "2/3", 0.4215], ["S", "2g", 0, 0, 0.3525], ["S", "2i", "2/3", "1/3", 0.1475]], "relaxed_in": "r²SCAN+rVV10", "starting_structure": "a calculated one from the Alexandria database"}, "ground_state": {"method": "r²SCAN+rVV10", "program": "dft", "energy_above_hull_meV_per_atom": 0, "magnetic_order": "none"}, "notes_on_the_results": {"notes": ["The longitudinal e is largest in size along the lattice's [1 −1 0], at +0.14 C/m². Of that, +0.67 comes from the electrons with the atoms held, and −0.53 from the atoms' shifts, to which the vibration at 295 cm⁻¹ (69% S and 31% Ga, by kinetic energy) gives −0.49.", "A plate's most nearly longitudinal thickness vibration has a coupling k² of up to 0.2%, with the plate's normal along the lattice's [1 −1 0]. Along it, the static permittivity with the cell held is 9.5, and the stiffness against stretching is 124 GPa. A shear thickness vibration's k² is up to 0.5%, with the normal along a. Its motion is along (x, y, z) = (0.00, 1.00, 0.00), with an e of 0.14 C/m² in size and a stiffness at zero field of 45.5 GPa. The static permittivity along that normal is 9.5.", "In a film that its substrate holds in the plane, the transverse coefficient e₃₁,f, which is the charge on its faces for a stretch in the plane, is up to 0.18 C/m² in size, with the film's normal along the lattice's [1 −1 0]. With that normal, e₃₁,f is −0.18 C/m² for a stretch along (x, y, z) = (0.50, 0.87, 0.00), against −0.01 for one across that. Of the −0.18, −0.85 comes from the electrons with the atoms held, and +0.67 from the atoms' shifts, to which the vibration at 295 cm⁻¹ (69% S and 31% Ga, by kinetic energy) gives +0.62. The harvesting figure e₃₁,f²/ε is up to 0.40 GPa, with the normal along the lattice's [1 −1 0], where the film's relative permittivity is 9.5.", "In size, the largest longitudinal d is 1.6 pC/N, along the lattice's [1 −1 0]. The largest voltage coefficient g of a plate with electrodes on its faces, which is d over the free crystal's permittivity, both along its normal, is 18.8 mV m/N, along the lattice's [1 −1 0]. The largest shear coefficient of any cut is 3.2 pC/N in size, with the field along a, and the shear in a plane that contains the field. The crystal isn't polar, so an equal pressure on all sides gives no polarisation.", "The electrons' and the atoms' parts largely cancel, so e and the figures that follow from it are rough."]}, "run_times": {"this_property": ["r²SCAN+rVV10 finite-difference Γ-point phonons with their ground state (8 atoms, 128 k-points): 19 s on 16 vCPUs (AMD EPYC).", "r²SCAN DFPT permittivity and Born charges with their ground state (8 atoms, 128 k-points, further k-points of its own for the field's response): 19 s on 16 vCPUs (AMD EPYC).", "r²SCAN+rVV10 single point with Berry-phase polarisation, 5 runs (8 atoms, 98 k-points): 8 to 13 s each on 4 vCPUs (AMD EPYC), summing to 50 s.", "Together these used 13 vCPU-minutes."]}}